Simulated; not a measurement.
{"formula": "RbKCeCl6", "space_group": "P-31c", "property": "relaxed structure and formation energy", "method": {"name": "r²SCAN+rVV10", "program": "dft", "known_error": "On compounds with a large volume per atom in our tests, it missed measured formation enthalpies by 0.06 eV per atom and volumes by 1.7% on average. Its competing phases and elements may have used any of our builds. Put on one zero, their energies agreed within 0.13 meV per atom in nine of ten, but about one magnetic run in fifty ended in another state."}, "notes": ["A learned potential took the relaxation's first steps, and DFT finished it. No distortion of lower symmetry was looked for, except any that an order of spins or orbitals brings, so the crystal may be unstable against one.", "The hull is built from a list of measured and predicted phases of these elements, in the same method. Most of those were relaxed by a learned potential and then loosely by DFT, which in a few left the potential's cell as it was.", "The formation energy is relative to bcc Rb, bcc K, fcc Ce and Cl₂ molecules.", "Our list of phases has no other structure of this formula, so none was compared.", "The gap of a halide in r²SCAN+rVV10 is typically 25 to 35% too narrow, by our tests."], "values": {"formation_energy_eV_per_atom": -2.316, "energy_above_hull_meV_per_atom": 40, "cohesive_energy_eV_per_atom": 3.87, "band_gap_eV": 1.9, "gap_is_direct": true, "least_direct_gap_eV": 1.9, "density_g_per_cm3": 2.53, "volume_Å3_per_atom": 34.84, "magnetic_order": "none", "dimensions_of_bonding": 3, "is_polar": false, "nearest_neighbours_Å": {"Ce–Cl": 2.63, "K–Cl": 3.11, "Rb–Cl": 3.25}, "neighbours": {"Rb": "6 Cl at 3.25 Å [RbCl₆ octahedron, angles 81 to 99°]", "K": "6 Cl at 3.11 Å [KCl₆ octahedron, angles 71 to 99°]", "Ce": "6 Cl at 2.63 Å [CeCl₆ octahedron]", "Cl": "1 Ce at 2.63 Å, 1 K at 3.11 Å and 1 Rb at 3.25 Å"}, "lowest_mixture_of_other_formulas": [{"formula": "K2CeCl6", "space_group": "P2_1/c", "share_of_atoms": 0.5, "formation_energy_eV_per_atom": -2.339, "structure_is_from": "Alexandria"}, {"formula": "Rb2CeCl6", "space_group": "P-3m1", "share_of_atoms": 0.5, "formation_energy_eV_per_atom": -2.372, "structure_is_by_analogy": true}], "energy_above_that_mixture_meV_per_atom": 40}, "structure": {"cell": {"a": 7.702, "c": 12.206}, "sites": [["Rb", "2b", 0, 0, 0], ["K", "2c", "1/3", "2/3", 0.25], ["Ce", "2d", "2/3", "1/3", 0.25], ["Cl", "12i", 0.0469, 0.3905, 0.6282]], "relaxed_in": "r²SCAN+rVV10", "before_relaxation": {"source": "a calculated one from the Alexandria database", "space_group": "P-31c", "cell": {"a": 7.778, "c": 13.186}, "sites": [["Rb", "2b", 0, 0, 0], ["K", "2c", "1/3", "2/3", 0.25], ["Ce", "2d", "2/3", "1/3", 0.25], ["Cl", "12i", 0.0507, 0.3904, 0.6359]]}}, "notes_on_the_results": {"notes": ["No moments survive from a start with parallel spins.", "The band gap is direct, at a point near k = (0.67, −0.33, 0.34). The conduction bands are as low at M, to within 0.01 eV. Here k is in the reciprocal axes of the conventional cell."]}, "run_times": {"relaxation_and_ground_state": ["The learned potential PET-MAD, first guess at the structure, which DFT may not use (18 atoms): 18 s on 4 vCPUs (AMD EPYC).", "r²SCAN+rVV10 single point (18 atoms, 18 k-points, spin-polarised): 19 s on 4 vCPUs (AMD EPYC).", "r²SCAN+rVV10 single point (18 atoms, 75 k-points): 8 s on 16 vCPUs (AMD EPYC).", "r²SCAN+rVV10 relaxation (18 atoms, 18 k-points, 6 steps): 14 s on 16 vCPUs (AMD EPYC).", "r²SCAN+rVV10 single point with band energies, 2 runs (18 atoms, 18 k-points): 8 s (bands at 34 k-points) and 8 s (bands at 24 k-points) on 16 vCPUs (AMD EPYC).", "Together these used 13 vCPU-minutes."]}}